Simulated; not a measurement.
{"formula": "In2AlSb3", "space_group": "I-4m2", "property": "lattice thermal conductivity", "of": {"temperature_K": 300}, "method": {"name": "the phonons' Boltzmann equation with three-phonon, four-phonon and isotope scattering, and wave-like tunnelling between branches, on forces from r²SCAN+rVV10", "program": "The DFT code, phono3py 4.13 and FourPhonon 1.3, with our own scripts for the force constants", "known_error": "In our test of r²SCAN near 300 K on 44 crystals that are bonded in three dimensions, it lay typically 13% above single crystals' measured values and 50% above polycrystals', and one in ten was off by a factor of 2."}, "notes": ["In and Al are ordered here on sites with like surroundings, over which a real sample may mix them at random. The conductivity is the ordered model's. Scattering by disorder is left out, so the disordered alloy's may be several times lower, above all where it mixes unlike masses.", "The conductivity is a mean over directions, for the perfect lattice as it is at 0 K, whether or not that survives to this temperature.", "The force constants were fitted to the forces in 156 randomly displaced supercells, with Born charges found by perturbation theory with r²SCAN.", "The strongest bonds set the cubic forces' share, which says little of a loosely held atom.", "The carriers' medians are weighted by the heat that each mode carries, and that of the free path needn't be the product of the other two. These medians follow whichever modes still carry the heat, so more scattering can raise them.", "Branches are counted from the lowest at each wavevector.", "The phonons' mesh has 1,734 wavevectors, and a listed mode's share of the heat is that of all its equivalent wavevectors together. The modes nearest Γ also stand for the longer waves that the mesh misses, so their shares, and those of the lowest frequencies, depend on the mesh. The four-phonon rates are sampled at random, so the lifetime and share of a mode that is scattered mostly that way can be far off.", "Tunnelling between branches is in the conductivity, and is left out of the shares of the heat and of the medians.", "The grains' walls are taken to scatter every phonon. The values by axis within one grain have the bulk crystal's tunnelling.", "An element's sites are numbered in the order in which the structure lists them.", "Wavevectors q are in the reciprocal axes of the conventional cell.", "The values leave out spin–orbit coupling.", "The remaining notes are on the crystal's structure and ground state.", "Without spin–orbit coupling, a narrow gap in r²SCAN+rVV10 of a compound of Sb, Te, Hg or Tl can be too wide as well as too narrow.", "With spin–orbit coupling a gap in r²SCAN+rVV10 is usually too narrow, so it needn't be nearer the real one than the gap without."], "structure": {"cell": {"a": 4.519, "c": 19.214}, "sites": [["In", "4e", 0, 0, 0.3365], ["Al", "2a", 0, 0, 0], ["Sb", "2c", 0, 0.5, 0.25], ["Sb", "4f", 0, 0.5, 0.5762]], "relaxed_in": "r²SCAN+rVV10", "starting_structure": "a calculated one, made by putting other elements into a structure from the Materials Project or the Crystallography Open Database and relaxing it with the learned potential PET-OMat"}, "values": {"conductivity_W_per_m_K": 12, "conductivity_by_axis_W_per_m_K": {"a": 14, "b": 14, "c": 7.7}, "isotopically_pure_conductivity_W_per_m_K": 12, "conductivity_in_100_nm_grains_W_per_m_K": 4.4, "conductivity_by_axis_within_one_100_nm_grain_W_per_m_K": {"a": 5.3, "b": 5.3, "c": 2.7}, "frequency_below_which_heat_is_carried_in_100_nm_grains_cm-1": {"50%": 46, "90%": 110}, "percent_of_heat_by_the_lowest_three_branches_in_100_nm_grains": 48, "lattice_thermal_diffusivity_mm2_per_s": 9.6, "isochoric_heat_capacity_MJ_per_m3_K": 1.2, "heat_carriers": {"median_free_path_nm": 220, "median_speed_km_per_s": 1.9, "median_lifetime_ps": 110, "percent_of_heat_capacity_that_carries_half_the_heat": 0.98}, "frequency_below_which_heat_is_carried_cm-1": {"50%": 31, "90%": 75}, "percent_of_heat_by_frequency_cm-1": {"0 to 20": 28, "20 to 40": 39, "40 to 60": 19, "60 to 80": 7, "80 to 100": 3, "100 to 120": 2, "over 120": 3}, "percent_of_heat_by_branch": {"1": 26, "2": 25, "3": 22, "4": 7, "5": 5, "6": 5, "7 to 18": 11}, "modes_that_carry_the_most_heat": [{"branch": 3, "at": "q = (1/17, 0, 0)", "equivalent_wavevectors": 4, "frequency_cm-1": 18, "speed_km_per_s": 4.1, "lifetime_ps": 630, "percent_of_heat": 7.0}, {"branch": 3, "at": "q = (1/17, 1/17, 0)", "equivalent_wavevectors": 4, "frequency_cm-1": 24, "speed_km_per_s": 3.8, "lifetime_ps": 320, "percent_of_heat": 2.8}, {"branch": 2, "at": "q = (1/17, 0, 0)", "equivalent_wavevectors": 4, "frequency_cm-1": 10, "speed_km_per_s": 2.4, "lifetime_ps": 620, "percent_of_heat": 2.4}, {"branch": 1, "at": "q = (1/17, 0, 1/3)", "equivalent_wavevectors": 8, "frequency_cm-1": 13, "speed_km_per_s": 1.9, "lifetime_ps": 480, "percent_of_heat": 2.4}, {"branch": 1, "at": "q = (1/17, 0, 0)", "equivalent_wavevectors": 4, "frequency_cm-1": 7, "speed_km_per_s": 1.7, "lifetime_ps": 1200, "percent_of_heat": 2.3}, {"branch": 1, "at": "q = (2/17, 1/17, 1/3)", "equivalent_wavevectors": 16, "frequency_cm-1": 20, "speed_km_per_s": 2.0, "lifetime_ps": 260, "percent_of_heat": 2.0}, {"branch": 3, "at": "q = (1/17, 0, 1/3)", "equivalent_wavevectors": 8, "frequency_cm-1": 29, "speed_km_per_s": 4.0, "lifetime_ps": 82, "percent_of_heat": 1.9}, {"branch": 2, "at": "q = (1/17, 1/17, 0)", "equivalent_wavevectors": 4, "frequency_cm-1": 14, "speed_km_per_s": 2.2, "lifetime_ps": 630, "percent_of_heat": 1.8}], "heat_capacity_weighted_anharmonic_linewidth_percent_of_frequency": 0.77, "cubic_forces_at_classical_thermal_displacements_percent_of_harmonic": 18, "four_phonon_percent_of_heat_carrying_phonons_scattering": 21, "tunnelling_percent_of_conductivity": 1}, "ground_state": {"method": "r²SCAN+rVV10", "program": "dft", "energy_above_hull_meV_per_atom": 8, "magnetic_order": "none"}, "notes_on_the_results": {"notes": ["The conductivity would be 32% higher without four-phonon scattering, and 1% lower in the relaxation-time approximation.", "Our own correction for the longest sound waves, which phono3py's mesh samples poorly, gives 11% of the conductivity.", "By the fitted force constants, the lowest optical mode at Γ is 40 cm⁻¹, moving the atoms mostly perpendicular to c, with 54% of its kinetic energy on In and 45% on Sb (25% on Sb1 and 20% on Sb2); and the lowest mode of the waves that double the cell, at q = (1/2, 0, 1/2), is 31 cm⁻¹, moving the atoms mostly perpendicular to c, with 50% of its kinetic energy on In and 49% on Sb (39% on Sb1 and 10% on Sb2). Under 40 cm⁻¹ the fit can be off by tens of cm⁻¹, and can hide a weak instability.", "A separate calculation of its harmonic spectrum, by frozen waves, found no imaginary mode at its own wavevectors."]}, "run_times": {"this_property": ["Drawing of randomly displaced supercells: 1 s on 4 vCPUs (AMD EPYC).", "r²SCAN+rVV10 single point, 80 runs: from 7 s (30 atoms, 2×2×2 k-mesh) to 31 s (30 atoms, 3×3×3 k-mesh) on 16 vCPUs, summing to 14 min.", "r²SCAN+rVV10 single point, 80 runs: from 12 s (18 atoms, 12 k-points) to 40 s (24 atoms, 8 k-points) on 4 vCPUs (AMD EPYC), summing to 25 min.", "r²SCAN DFPT permittivity and Born charges with their ground state (6 atoms, 243 k-points, further k-points of its own for the field's response): 36 s on 16 vCPUs (AMD EPYC).", "phono3py and FourPhonon, phonon Boltzmann transport with three-phonon scattering and randomly sampled four-phonon processes, after a fit of force constants to given forces (6 atoms, 1,734 three-phonon q-points): 2.9 min on 16 vCPUs (AMD EPYC).", "Together these used 6.4 vCPU-hours."]}}